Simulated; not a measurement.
{"layers_of": "N(CH3)2", "formula": "C2H6N", "series": "Only the coverage changes.", "face": "Ni₂Al₃(10-11)", "about": "Part of a network of reactions for the thermal atomic layer deposition of Ni2Al3 on itself. The slab was cut from the crystal at rev-vdW-DF2's lattice (a = 4.023, c = 4.895 Å), and is 8.5 Å thick, with its lowest 56% of atoms held and Al outermost. In rev-vdW-DF2 it had the lowest surface energy of 27 endings of 9 low-index faces that aren't polar, each in its smallest cell, at chemical potentials midway between those of the film's equilibria with its two neighbouring solids. In rev-vdW-DF2's tests of this slab with Cl, CO and an adatom, a finer k-mesh than the energies' moved an energy of adsorption by up to 0.01 eV (0.9%), a wider cell (where the site was the same) by 0.01 eV (0.9%), and more held layers by 0.04 eV (2.9%), where the percentages are of those energies' mean size.", "method": "Plane-wave PAW DFT in our DFT code. rev-vdW-DF2 made the structures and vibrations, from starts that learned potentials proposed, and r²SCAN+rVV10, optB88-vdW and RPBE are single points on those structures. optB88-vdW is close kin to rev-vdW-DF2, so their agreement shows little. RPBE has no dispersion, so it binds large fragments too weakly, to the slab and to each other. A star marks what is adsorbed. Energies are electronic, with no zero-point energy unless they say so. PET-MAD ran with D3 dispersion. The slab is Al60Ni30, with its lowest 50 atoms held, in a cell of 1.21 nm² by 25 Å, with a dipole correction. Its k-mesh is 2×2 shifted for structures and 3×3 for energies, which are extrapolated from a Gaussian smearing of 0.2 eV. Each energy had a search for lower electronic states. rev-vdW-DF2's also tested for a magnet, and the other methods have spin only where it found one. Each layer is the lowest that was found with every copy whole and touching the slab, and with no atom of the slab over about 1.8 Å from its site. It has to repeat with the cell, so an order that doesn't fit is missed. Copies may not come within bonding distance, of about 1.25 single bonds, except by metal, Si or B atoms, or as bare P. Nothing here tests a layer against breaking up, or against a compound of the film.", "known_errors": ["Against 9 binding energies of H, O and small molecules on Ru, Rh and Ir, derived from measurements, the mean absolute error was 0.33 eV (29% of the mean size) in rev-vdW-DF2, 0.49 (43%) in r²SCAN+rVV10, 0.33 (29%) in optB88-vdW and 0.29 (25%) in RPBE. In rev-vdW-DF2, all of them were too strong. RPBE's error is mostly that of NH₃ and two alkanes, which it binds too weakly or not at all. In rev-vdW-DF2, 7 differences between them of over 0.2 eV (0.61 on average) were 25% off, and 100% had the right sign. So rev-vdW-DF2 missed our pass mark (0.2 eV and 25%, with differences under 50% off and 85% right in sign). Trends between faces are barely tested. No measured case had a halogen, a precursor or a large ligand, or was on Mo or a compound.", "Against the 7 densest layers seen in vacuum on Ru and Rh, the mean absolute error was 0.10 of a layer (17% of the mean size) in rev-vdW-DF2, 0.14 (23%) in r²SCAN+rVV10, 0.10 (17%) in optB88-vdW and 0.08 (14%) in RPBE. Ours end where one more molecule binds by under 30 kT, partly at assumed temperatures, and Cl's and Br's were 56% and 31% too dense in rev-vdW-DF2, though slow sticking may limit the measured ones. Against 2 measured falls of binding with coverage on Ru, the mean absolute error was 0.18 eV (41% of the mean size) in rev-vdW-DF2, 0.15 (34%) in r²SCAN+rVV10, 0.18 (40%) in optB88-vdW and 0.07 (16%) in RPBE. So rev-vdW-DF2 met our pass mark (20% in the layers, and 0.2 eV and 50% in the falls). No measured case was of a large ligand, or on Mo or a compound.", "For 42 random fragments and faces, a search twice as long from another seed differed by 0.010 eV a copy on average over 216 counts (4% of their mean change with coverage), and 0.24 at worst, where no atom of the slab had moved by over 0.8 Å. Where one had, it was 0.037 eV a copy on average over 69 counts (11% of their mean change with coverage), and 0.23 at worst.", "In 54 random cases with no spin in the narrower cells, VASP's r²SCAN+rVV10 gave the changes in a copy's mean energy with coverage within 0.011 eV of this program's on average (2.4% of their mean size), and 0.05 eV at worst."], "search": "At each count the learned potential PET-MAD began 48 to 96 relaxations, of ordered and random arrangements and of changes to the lowest. Another learned potential also ranked the lowest, with short anneals. DFT relaxed up to 4 of each count, and a lower one may exist.", "reaction": "2 CH4(g) + NH3(g) → N(CH3)2* + 2.5 H2(g)", "how_to_read": "A further copy's energy is the mean for those added since the row before. Structures have z from the clean slab's highest atom, and leave out H. Distances between copies leave out H.", "clean_face_in_rev-vdW-DF2": {"sides_Å": [[11.72, 0.0], [-5.55, 10.32]], "repeats_of_its_smallest_cell": 5, "work_function_eV": 3.87, "highest_atoms_Å": "Ni -1.27 9.65 -1.27; Ni 0.83 1.39 -1.27; Ni 2.19 7.58 -1.27; Ni 5.64 5.52 -1.28; Ni 9.09 3.45 -1.27; Ni 6.43 2.92 -1.21; Ni 2.98 4.98 -1.21; Ni 9.88 0.86 -1.21; Ni -3.93 9.11 -1.21; Ni -0.48 7.05 -1.21; Al 5.34 1.11 0.00; Al 1.90 3.17 0.00; Al 3.25 9.36 0.00; Al 6.70 7.30 0.00; Al -1.56 5.23 0.00; Al 7.98 1.59 -0.06; Al 4.53 3.67 -0.06; Al 5.88 9.85 -0.06; Al -2.38 7.78 -0.06; Al 1.07 5.72 -0.06; Al 0.63 8.89 -0.01; Al 2.72 0.63 0.00; Al 4.08 6.82 0.00; Al 7.53 4.76 -0.01; Al -0.73 2.70 -0.01"}, "layers": [{"copies": 1, "per_nm²": 0.8, "each_further_copy_eV": {"rev-vdW-DF2": 0.33, "r²SCAN+rVV10": 0.5, "optB88-vdW": 0.25, "RPBE": 1.29, "range": "1.04 eV, 176% of their mean size (0.25 eV without RPBE)", "signs": "agree"}, "in_rev-vdW-DF2": {"copies_by_their_bonds": {"N to 2 Al": 1}, "bonds_to_the_slab_Å": {"N–Al": "2.06"}, "mean_bader_charge_e": -0.9, "work_function_eV": 3.48, "largest_move_of_a_slab_atom_Å": 0.43, "structure_Å": "C 2.01 7.61 2.68; N 0.87 7.34 1.78; C -0.29 7.10 2.67"}}, {"copies": 2, "per_nm²": 1.7, "each_further_copy_eV": {"rev-vdW-DF2": 0.18, "r²SCAN+rVV10": 0.35, "optB88-vdW": 0.08, "RPBE": 1.19, "range": "1.11 eV, 247% of their mean size (0.27 eV without RPBE)", "signs": "agree"}, "mean_of_all_copies_eV": {"rev-vdW-DF2": 0.26, "r²SCAN+rVV10": 0.42, "optB88-vdW": 0.16, "RPBE": 1.24}, "in_rev-vdW-DF2": {"copies_by_their_bonds": {"N to 2 Al": 2}, "bonds_to_the_slab_Å": {"N–Al": "2.05 to 2.06"}, "to_the_nearest_other_copy_Å": "4.34", "mean_bader_charge_e": -0.92, "work_function_eV": 3.15, "largest_move_of_a_slab_atom_Å": 0.44, "structure_Å": "C 0.96 1.27 2.67; N 1.24 0.12 1.79; C 1.54 -1.02 2.67; C 3.18 5.00 2.67; N 4.32 5.28 1.79; C 5.47 5.58 2.67"}}, {"copies": 3, "per_nm²": 2.5, "each_further_copy_eV": {"rev-vdW-DF2": 0.81, "r²SCAN+rVV10": 1.07, "optB88-vdW": 0.69, "RPBE": 1.96, "range": "1.27 eV, 112% of their mean size (0.38 eV without RPBE)", "signs": "agree"}, "mean_of_all_copies_eV": {"rev-vdW-DF2": 0.44, "r²SCAN+rVV10": 0.64, "optB88-vdW": 0.34, "RPBE": 1.48}, "in_rev-vdW-DF2": {"copies_by_their_bonds": {"N to 2 Al": 3}, "bonds_to_the_slab_Å": {"N–Al": "2.06 to 2.12"}, "to_the_nearest_other_copy_Å": "3.57 to 4.13", "mean_bader_charge_e": -0.92, "work_function_eV": 2.97, "largest_move_of_a_slab_atom_Å": 0.51, "structure_Å": "C 9.04 3.12 2.61; N 7.83 2.97 1.78; C 6.75 2.60 2.72; C 3.11 5.36 2.60; N 4.32 5.51 1.76; C 5.39 5.91 2.69; C -1.44 9.72 2.69; N -2.57 9.41 1.80; C -3.72 9.12 2.68"}}, {"copies": 4, "per_nm²": 3.3, "each_further_copy_eV": {"rev-vdW-DF2": 0.99, "r²SCAN+rVV10": 1.15, "optB88-vdW": 0.87, "RPBE": 2.28, "range": "1.41 eV, 107% of their mean size (0.28 eV without RPBE)", "signs": "agree"}, "mean_of_all_copies_eV": {"rev-vdW-DF2": 0.58, "r²SCAN+rVV10": 0.77, "optB88-vdW": 0.47, "RPBE": 1.68}, "in_rev-vdW-DF2": {"copies_by_their_bonds": {"N to 2 Al": 4}, "bonds_to_the_slab_Å": {"N–Al": "2.04 to 2.14"}, "to_the_nearest_other_copy_Å": "3.45 to 3.48", "mean_bader_charge_e": -0.93, "work_function_eV": 2.79, "largest_move_of_a_slab_atom_Å": 0.46, "structure_Å": "C 5.62 5.46 2.59; N 5.90 4.28 1.75; C 5.99 3.14 2.68; C 2.06 7.69 2.42; N 1.94 8.97 1.71; C 1.96 10.02 2.74; C -2.29 3.36 2.53; N -1.19 3.92 1.73; C -0.17 4.36 2.69; C -1.50 9.72 2.70; N -2.64 9.41 1.82; C -3.79 9.14 2.69"}}, {"copies": 5, "per_nm²": 4.1, "each_further_copy_eV": {"rev-vdW-DF2": 1.23, "r²SCAN+rVV10": 1.48, "optB88-vdW": 1.03, "RPBE": 2.61, "range": "1.58 eV, 100% of their mean size (0.45 eV without RPBE)", "signs": "agree"}, "mean_of_all_copies_eV": {"rev-vdW-DF2": 0.71, "r²SCAN+rVV10": 0.91, "optB88-vdW": 0.58, "RPBE": 1.87}, "in_rev-vdW-DF2": {"copies_by_their_bonds": {"N to 2 Al": 4, "N to 1 Al": 1}, "bonds_to_the_slab_Å": {"N–Al": "1.87 to 2.12"}, "to_the_nearest_other_copy_Å": "3.24 to 3.57", "mean_bader_charge_e": -0.9, "work_function_eV": 2.9, "largest_move_of_a_slab_atom_Å": 0.69, "structure_Å": "C -1.70 10.16 2.78; N -2.75 9.68 1.86; C -3.97 9.51 2.67; C 0.30 3.06 2.98; N -0.83 2.82 2.11; C -1.92 2.23 2.85; C 5.34 5.40 2.54; N 5.82 4.27 1.73; C 6.05 3.16 2.67; C 2.44 7.68 2.43; N 2.00 8.90 1.73; C 1.83 9.91 2.78; C -0.69 6.62 2.61; N -1.94 6.55 1.84; C -2.99 6.18 2.80"}}, {"copies": 6, "per_nm²": 5.0, "each_further_copy_eV": {"rev-vdW-DF2": 1.91, "r²SCAN+rVV10": 2.08, "optB88-vdW": 1.77, "RPBE": 3.69, "range": "1.92 eV, 81% of their mean size (0.31 eV without RPBE)", "signs": "agree"}, "mean_of_all_copies_eV": {"rev-vdW-DF2": 0.91, "r²SCAN+rVV10": 1.1, "optB88-vdW": 0.78, "RPBE": 2.17}, "in_rev-vdW-DF2": {"copies_by_their_bonds": {"N to 2 Al": 5, "N to 1 Al": 1}, "bonds_to_the_slab_Å": {"N–Al": "1.90 to 2.13"}, "to_the_nearest_other_copy_Å": "3.08 to 3.35", "mean_bader_charge_e": -0.9, "work_function_eV": 2.87, "largest_move_of_a_slab_atom_Å": 0.56, "structure_Å": "C 1.17 4.37 3.01; N 1.81 3.30 2.29; C 2.36 2.37 3.23; C 8.61 5.93 2.74; N 8.77 4.88 1.72; C 9.21 3.67 2.43; C 5.94 3.05 2.67; N 5.67 4.18 1.77; C 5.02 5.21 2.58; C 1.84 7.60 2.41; N 1.86 8.93 1.77; C 1.75 9.92 2.85; C 5.04 11.11 2.55; N 4.95 9.81 1.86; C 5.06 8.77 2.89; C -1.31 9.63 2.56; N -2.49 9.44 1.73; C -3.62 9.22 2.64"}}, {"copies": 7, "per_nm²": 5.8, "each_further_copy_eV": {"rev-vdW-DF2": 2.9, "r²SCAN+rVV10": 2.92, "optB88-vdW": 2.81, "RPBE": 5.18, "range": "2.37 eV, 69% of their mean size (0.11 eV without RPBE)", "signs": "agree"}, "mean_of_all_copies_eV": {"rev-vdW-DF2": 1.19, "r²SCAN+rVV10": 1.36, "optB88-vdW": 1.07, "RPBE": 2.6}, "in_rev-vdW-DF2": {"copies_by_their_bonds": {"N to 2 Al": 6, "N to 1 Al": 1}, "bonds_to_the_slab_Å": {"N–Al": "1.89 to 2.14"}, "to_the_nearest_other_copy_Å": "2.98 to 3.12", "mean_bader_charge_e": -0.9, "work_function_eV": 2.69, "largest_move_of_a_slab_atom_Å": 0.49, "structure_Å": "C 2.01 8.28 2.65; N 1.75 9.34 1.67; C 1.36 10.54 2.44; C 4.54 10.68 2.82; N 4.86 9.61 1.87; C 5.23 8.45 2.69; C 8.51 5.85 2.73; N 8.85 4.86 1.70; C 9.37 3.62 2.32; C -0.01 5.79 2.99; N 1.10 5.48 2.14; C 2.21 5.11 2.95; C 5.29 5.39 2.65; N 5.82 4.32 1.80; C 6.32 3.29 2.72; C -1.29 9.05 2.72; N -2.46 9.18 1.85; C -3.60 9.21 2.76; C 1.02 1.99 2.43; N 2.29 1.88 1.70; C 3.37 2.00 2.68"}}, {"copies": 8, "per_nm²": 6.6, "mean_of_all_copies_eV": {"rev-vdW-DF2": 1.75, "r²SCAN+rVV10": 1.92, "optB88-vdW": 1.62, "RPBE": 3.18}, "in_rev-vdW-DF2": {"copies_by_their_bonds": {"N to 1 Al": 6, "N to 2 Al": 2}, "bonds_to_the_slab_Å": {"N–Al": "1.85 to 2.10"}, "to_the_nearest_other_copy_Å": "2.88 to 3.07", "mean_bader_charge_e": -0.84, "work_function_eV": 3.35, "largest_move_of_a_slab_atom_Å": 1.64, "structure_Å": "C 7.24 2.67 3.06; N 8.16 2.01 2.19; C 9.01 1.21 3.03; C 6.03 8.38 2.85; N 5.98 9.73 2.35; C 6.09 10.51 3.57; C 1.58 5.50 3.52; N 1.00 6.11 2.33; C 0.00 7.00 2.85; C 4.31 5.56 2.29; N 4.56 4.19 1.98; C 4.35 3.34 3.14; C -2.14 10.72 3.11; N -2.41 9.35 2.72; C -2.41 8.57 3.94; C 0.84 10.02 2.42; N 1.75 9.20 1.59; C 2.68 8.47 2.48; C 7.45 5.67 2.61; N 7.78 6.04 1.22; C 9.16 6.45 1.21; C 1.04 2.67 2.32; N -0.34 2.79 1.99; C -1.04 3.70 2.86"}}], "denser_layers": "The search stopped once further copies bound over 3.5 eV more weakly than a lone one on PET-MAD. ", "whether_the_methods_agree_on_further_copies": {"margin_eV": 0.05, "on_each_member's_sign": {"agree": 7, "disagree": 0}, "on_each_pair's_order": {"agree": 21, "disagree": 0}}, "doubts": ["Some of these results are doubtful; see the notes after them."], "notes_on_the_results": {"doubts": ["With 8 in the cell, atoms of the slab move by up to 1.6 Å, which the listed structures don't show. So those energies include a lifting of atoms or a rebuilding of the face, which wasn't searched for itself. They can lie several eV a cell above the lowest, so no further copy's energy is listed between such a row and the next."]}, "run_times": ["a search for a fragment's layers with the learned potential PET-MAD (180 atoms): 6,006 s on 16 vCPUs (Intel Xeon).", "anneals by molecular dynamics, and relaxations with a learned potential, and not DFT, 8 runs (99 to 162 atoms): 107 to 146 s each on one shared H100.", "relaxations with a learned potential, and not DFT, 8 runs (99 to 162 atoms): 1 to 2 s each on one shared H100.", "rev-vdW-DF2 relaxation of a slab in our DFT code, 29 runs (90 to 162 atoms): 31 to 442 s each on 16 vCPUs (AMD EPYC, Intel Xeon).", "rev-vdW-DF2 single point on a slab in our DFT code, with a search for lower electronic states, 10 runs (90 to 162 atoms): 43 to 836 s each on 16 vCPUs (AMD EPYC, Intel Xeon).", "r²SCAN+rVV10 single point on a slab in our DFT code, with a search for lower electronic states, 9 runs (90 to 162 atoms): 135 to 623 s each on 16 vCPUs (AMD EPYC, Intel Xeon).", "optB88-vdW single point on a slab in our DFT code, with a search for lower electronic states, 9 runs (90 to 162 atoms): 32 to 158 s each on 16 vCPUs (AMD EPYC, Intel Xeon).", "RPBE single point on a slab in our DFT code, with a search for lower electronic states, 9 runs (90 to 162 atoms): 33 to 322 s each on 16 vCPUs (AMD EPYC, Intel Xeon)."]}